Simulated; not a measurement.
{"formula": "GaNb4S8", "space_group": "F-43m", "property": "relaxed structure and ground state", "method": {"name": "PBE", "program": "dft", "in_general": "The crystal is relaxed with density functional theory in a plane-wave PAW code, using PBE, a GGA functional, with spin. DFT starts from a learned potential's guess (PET-MAD or PET-OMat) where that lies near the starting structure, and from the starting structure too where the guess goes far. A few collinear magnetic orders are tried wherever a moment survives, and the relaxation keeps the starting symmetry unless such an order lowers it. All this is at 0 K, for perfectly ordered crystals, without zero-point energy, spin–orbit coupling, a Hubbard U or long-range dispersion forces."}, "structure": {"cell": {"a": 10.067}, "sites": [["Ga", "4a", 0, 0, 0], ["Nb", "16e", 0.3948, 0.3948, 0.3948], ["S", "16e", 0.1335, 0.1335, 0.1335], ["S", "16e", 0.6318, 0.6318, 0.6318]], "relaxed_in": "PBE", "starting_structure": "a measured one from the Crystallography Open Database", "before_relaxation": {"space_group": "F-43m", "cell": {"a": 9.985}, "sites": [["Ga", "4a", 0, 0, 0], ["Nb", "16e", 0.3946, 0.3946, 0.3946], ["S", "16e", 0.1329, 0.1329, 0.1329], ["S", "16e", 0.6328, 0.6328, 0.6328]]}}, "values": {"volume_Å3_per_atom": 19.62, "density_g_per_cm3": 4.54, "formation_energy_eV_per_atom": -1.035, "band_gap_eV": 0.0, "magnetic_order": "none"}, "measured": ["Measured at 293 K: a = 9.985 Å (Pocha et al., Journal of the American Chemical Society, 2005; COD 4100183). The relaxed volume is 2.5% larger. In the measured cell, the relaxed fractional coordinates put every atom within 0.02 Å of its measured place."], "notes_on_the_results": {"notes": ["Relaxed GaNb₄S₈: space group F-43m, 13 atoms in the primitive cell, 19.62 Å³ per atom, 4.54 g/cm³", "Neighbours: Ga has 4 S at 2.33 Å [GaS₄ tetrahedron]. Nb has 6 S (3 at 2.42 and 3 at 2.66 Å) and 3 Nb at 3.00 Å [NbS₆ octahedron, uneven bonds, angles 77 to 102°]. S1 has 1 Ga at 2.33 Å and 3 Nb at 2.66 Å. S2 has 3 Nb at 2.42 Å.", "Formation energy: −1.035 eV per atom, from α-Ga (space group Cmce), bcc Nb (space group Im-3m) and orthorhombic S₈ (space group Fddd).", "Magnetism: no moments. No lower state came from starting with parallel or opposed spins.", "Band gap (PBE): none, so it is a metal. The density of states at the Fermi level, averaged over about 0.1 eV, is 0.51 per eV per atom."]}, "run_times": {"this_calculation": ["PBE single point, 10 runs: from 6 s (13 atoms, 5×5×5 k-mesh, light settings) to 69 s (26 atoms, 64 k-points, spin-polarised, light settings) on 4 vCPUs (Intel Xeon), summing to 3.8 min.", "PBE single point (26 atoms, 64 k-points, spin-polarised, light settings): 9 s on 16 vCPUs (AMD EPYC).", "PBE relaxation (13 atoms, 6×6×6 k-mesh, 5 steps): 16 s on 4 vCPUs (Intel Xeon).", "PBE single point with band energies (13 atoms, 6×6×6 k-mesh, bands at 47 k-points): 22 s on 4 vCPUs (Intel Xeon).", "Together these used 20 vCPU-minutes."]}}